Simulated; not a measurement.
{"formula": "C12H12Cl4Cu2N6", "space_group": "C2/c", "property": "magnetic ground state among collinear orders", "method": {"name": "r²SCAN+rVV10", "program": "dft", "known_error": "On insulators without a U in our tests, it told rightly whether a magnet has a net moment or is an antiferromagnet in 124 of 135, missed measured ordered moments by 0.4 μB on average, and gave an order to 9 of 22 that really have none. Its competing phases and elements may have used any of our builds. Put on one zero, their energies agreed within 0.13 meV per atom in nine of ten, but about one magnetic run in fifty ended in another state."}, "notes": ["The moments are spins alone, and a site's is that within a sphere whose radius is about 0.4 of its atom's shortest bond.", "A label such as N1 counts that element's sites, in the structure's order.", "r²SCAN binds monovalent Cu in halides too weakly against divalent Cu and the metal, by 0.3 to 0.5 eV for each Cu atom in our tests against measurement. So it makes the real CuCl, CuBr and CuI unstable, and halides with less Cu too stable.", "Without a U, the gap in r²SCAN+rVV10 of a compound with moments on an open d shell can be several times too narrow."], "caution": "Some of these results are doubtful; see the notes after them.", "values": {"magnetic_order": "antiferromagnetic", "kind_of_order_is_decided_in_this_method": true, "net_moment_μB_per_formula_unit": 0.0, "site_moments_μB": {"Cu": [0.59, -0.59], "N1": [0.05, -0.05], "N2": [0.05, -0.05], "Cl1": [0.07, -0.07], "Cl2": [0.08, -0.08]}, "list_of_orders": [{"order": "spins opposed in none of the Cu–Cu pairs at 3.73 Å, all at 4.70 Å and all at 6.41 Å", "energy_meV_per_magnetic_atom": -2.7}, {"order": "spins opposed in none of the Cu–Cu pairs at 3.73 Å, all at 4.70 Å and half at 6.41 Å", "energy_meV_per_magnetic_atom": -2.6}, {"order": "the ground state's order (spins opposed in none of the Cu–Cu pairs at 3.73 Å, all at 4.70 Å and none at 6.41 Å)", "energy_meV_per_magnetic_atom": -2.5}, {"order": "spins opposed in all of the Cu–Cu pairs at 3.73 Å, all at 4.70 Å and all at 6.41 Å", "energy_meV_per_magnetic_atom": -2.1}, {"order": "parallel spins", "energy_meV_per_magnetic_atom": 0}]}, "structure": {"cell": {"a": 15.321, "b": 7.832, "c": 15.164, "beta": 115.75}, "sites": [["Cu", "8f", 0.1318, 0.1683, 0.4071], ["C", "8f", 0.0135, 0.1869, 0.6153], ["C", "8f", 0.0303, 0.2968, 0.0699], ["C", "8f", 0.0494, 0.3414, 0.1709], ["C", "8f", 0.0755, 0.2621, 0.9388], ["C", "8f", 0.0776, 0.1682, 0.5734], ["C", "8f", 0.0974, 0.3212, 0.0326], ["N", "8f", 0.0139, 0.281, 0.2997], ["N", "8f", 0.0556, 0.2189, 0.4822], ["N", "8f", 0.1259, 0.4351, 0.2253], ["H", "8f", 0.035, 0.1392, 0.6888], ["H", "8f", 0.1285, 0.2742, 0.9099], ["H", "8f", 0.1477, 0.1085, 0.6126], ["H", "8f", 0.147, 0.4457, 0.2985], ["H", "8f", 0.1668, 0.3814, 0.0751], ["H", "8f", 0.1767, 0.4663, 0.2019], ["Cl", "8f", 0.1801, 0.0419, 0.3029], ["Cl", "8f", 0.2421, 0.4551, 0.4614]], "relaxed_in": "r²SCAN+rVV10", "starting_structure": "a measured one from the Crystallography Open Database"}, "ground_state": {"method": "r²SCAN+rVV10", "program": "dft", "energy_above_hull_meV_per_atom": 215}, "notes_on_the_results": {"notes": ["By their coarse meshes of k-points, the list's energies can be several meV off.", "Its volume ends 5% smaller than in the measured structure from which it began. The calculation leaves out thermal and zero-point expansion.", "Spins are parallel out to 3.72 Å, and opposed in all of the Cu–Cu pairs at 4.72 Å and in none at 6.41 Å. The spins form (001) layers 2.5 to 4.3 Å apart, two up and two down.", "This is the lowest state found from 14 collinear starts. The list's distances and energies, per Cu, are from rougher runs with fewer k-points, on the structure relaxed from parallel spins. With the two compared states relaxed and with the full k-points, this state lies 2.8 meV per Cu below parallel spins. The order that is lowest in the list has no final run to set against this one, so the pattern of the opposed spins is in doubt. The list leaves out further states, from −2.0 up."]}}